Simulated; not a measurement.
{"formula": "Ti4W2Ge5", "space_group": "Ibam", "property": "optical response and colour of a metal", "method": {"name": "r²SCAN", "program": "dft", "known_error": "In our tests on 21 metals, its reflectance near 633 nm missed the measured one by 4 percentage points in the median, but by 19 to 28 in copper, TiN and AuAl₂, and in an earlier test by 38 in VN."}, "notes": ["The spectrum is that of independent particles, without local fields or spin–orbit coupling. The free electrons' damping isn't calculated, but taken as 0.1 eV. The transitions between bands are smeared by 0.1 eV, and their lifetimes, which would smooth peaks and dips, are left out.", "A reflectance is a flat surface's at normal incidence, and the colour is that of its mirror reflection in daylight. They and ε are means over polarisations. The film is free-standing and has that mean ε, and the sunlight is AM1.5G. The sphere is far smaller than the wavelength, and a value for a range is a mean over photon energy.", "The lowest plasmon is taken as the first energy at which ε₁ rises through zero with an ε₂ under 2, or under 5 if that zero is sharp. The strongest peak of energy loss can lie far higher. Over 8 eV ε₁ often grazes zero, so the plasmon can be many eV wide, and another zero could have counted. Its energy hasn't been tested against measurement."], "structure": {"cell": {"a": 7.879, "b": 16.816, "c": 5.207}, "sites": [["Ti", "8j", 0.1094, 0.1443, 0], ["Ti", "8j", 0.242, 0.4346, 0], ["W", "8g", 0, 0.3099, 0.25], ["Ge", "4a", 0, 0, 0.25], ["Ge", "8j", 0.0993, 0.5657, 0], ["Ge", "8j", 0.1992, 0.7886, 0]], "relaxed_in": "r²SCAN", "starting_structure": "a guess, made by putting other elements into another crystal's structure, and relaxing or resizing it with learned potentials"}, "values": {"unscreened_plasma_energy_of_free_electrons_eV": 2.39, "least_unscreened_plasma_energy_over_polarisations_eV": 1.84, "polarisation_of_plasmon_and_onset": "along c", "lowest_plasmon_eV": 19.84, "interband_onset_eV": null, "reflectance_percent": {"450 nm": 47, "550 nm": 49, "633 nm": 52, "650 nm": 52}, "permittivity_at_633_nm": {"ε1": 3.2, "ε2": 20}, "interband_ε2": {"0.5 eV": 68, "0.75 eV": 51, "1 eV": 41, "1.25 eV": 31, "1.5 eV": 25, "2 eV": 20, "3 eV": 14, "5 eV": 13}, "colour_CIELAB": {"L*": 76, "a*": 1, "b*": 3, "C*": 3}, "sunlight_absorbed_by_an_opaque_piece_percent": 45, "daylight_through_a_10_nm_film_percent": 24, "width_of_hyperbolic_range_eV": 0.0, "absorption_of_a_small_sphere_in_water_um2_per_um3": {"400 to 700 nm": 13, "700 to 1350 nm": 4.9}, "mean_interband_ε2_from_800_to_2500_nm": 41}, "ground_state": {"method": "r²SCAN", "program": "dft", "energy_above_hull_meV_per_atom": 52, "magnetic_order": "none"}, "notes_on_the_results": {"notes": ["The free electrons' plasma energy is 2.39 eV (1.8 along a, 2.3 along b and 2.9 along c). The plasmon is given for light polarised along c, where the crystal conducts best. That polarisation's ε₁ first rises through zero at 1.00 eV, but with an ε₂ of 37 that is too damped to count as a plasmon. The lowest zero that is sharp, or has little loss, is the plasmon at 19.84 eV.", "For light polarised along c, the ε₂ of the transitions between bands is already over 1 at 0.3 eV, the lowest energy that is looked at, so no onset is given. A clear window, in which it stays under 1 just above the plasmon, is looked for only where the plasmon lies under 5 eV.", "At 633 nm, by axis, ε is −0.54 + 20i along a, 2.7 + 21i along b and 7.4 + 20i along c. Depending on the polarisation, it reflects 54% along a, 52% along b and 49% along c, a contrast of 5 points.", "The absorption of a small sphere of it in water has no strong, clear peak between 0.5 and 5 eV, but rises to 35 μm² per μm³ by 5 eV. The sphere's plasmon needs ε₁ near −3.5 and a small ε₂.", "From 0.3 eV, the lowest energy that is looked at, to 1.51 eV, ε₁ is negative for one polarisation and positive for another, and that is the widest of several such stretches. But to count as hyperbolic it has to be larger in size than ε₂ in both, and no such range is 0.05 eV wide. Within that stretch it comes nearest at 0.44 eV, where ε is 12 + 67i along a, 0.99 + 95i along b and −13 + 77i along c."]}, "run_times": {"this_property": ["r²SCAN single point with independent-particle optics (22 atoms, 200 k-points, 100-point k-mesh for the optics, 312 bands, k·p interpolation between the k-points): 2.0 min on 16 vCPUs (Intel Xeon)."]}}